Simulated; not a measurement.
{"formula": "Sr2AlGeP", "space_group": "P2_1/m", "property": "refractive index and optical absorption", "method": {"name": "r²SCAN+rVV10 by independent particles, moved to HSE06's gap, without excitons, local fields, phonons or spin–orbit coupling", "program": "dft", "known_error": "In our tests on 54 crystals with direct gaps over 1.2 eV, it missed the refractive index measured below the gap by 3% on average, while Abbe numbers were about a quarter too high, and absorption near the edge was often only half the measured."}, "caution": "The crystal's structure or ground state is in some doubt; see the notes after the results.", "values": {"refractive_index_at_long_wavelengths": 3.4, "electronic_permittivity": 11.5, "refractive_index_at_589_nm": 3.48, "refractive_index_at_589_nm_by_polarisation": {"along b": 3.23, "nearly perpendicular to the ab plane": 3.4, "at 7° from a": 3.85}, "birefringence_at_long_wavelengths": 0.647, "birefringence_at_589_nm": 0.621, "abbe_number": null, "onset_of_direct_absorption_at_1_per_μm_eV": 1.27, "onset_above_band_gap_eV": 0.58, "onset_of_direct_absorption_at_10_per_μm_eV": 1.39, "direct_absorption_at_589_nm_per_μm": 27, "efficiency_of_an_ideal_solar_cell_0.5_μm_thick_by_direct_absorption_percent": 13.6}, "structure": {"cell": {"a": 7.521, "b": 4.246, "c": 9.296, "beta": 107.16}, "sites": [["Sr", "2e", 0.176, 0.25, 0.4004], ["Sr", "2e", 0.2295, 0.25, 0.9625], ["Al", "2e", 0.5078, 0.25, 0.7311], ["Ge", "2e", 0.6812, 0.25, 0.3031], ["P", "2e", 0.8235, 0.25, 0.8238]], "relaxed_in": "r²SCAN+rVV10", "starting_structure": "a calculated one from the Alexandria database"}, "ground_state": {"method": "r²SCAN+rVV10", "program": "dft", "energy_above_hull_meV_per_atom": 47, "magnetic_order": "none"}, "notes_on_the_results": {"notes": ["Every transition is moved up by 0.28 eV, which makes the least direct gap 1.14 eV, as in HSE06. The band gap in HSE06 is 0.68 eV, and without phonons nothing is absorbed between the two.", "The transition across r²SCAN+rVV10's least direct gap, at Γ, is forbidden or nearly so: its Kane energy 2|p|²/m is under 0.01 eV. The first transition at that point whose mean Kane energy is 1 eV or more lies 0.73 eV higher.", "Some polarisation reaches 1 per μm at 1.26 eV, and at 1.36 eV all of them do, a spread of 0.10 eV. The first polarisation lies at 48° from c and the last at 29° from a, 88° apart.", "Up to 8 eV, the mean ε₂, smoothed, has peaks of 11 at 1.7 eV and 13 at 2.8 eV.", "Light of 589 nm lies above the direct gap, so the index there is the real part of a complex one, which we haven't tested and which can change fast with the wavelength. The mean index doesn't rise from 656 nm to 486, where it is 3.56 and 3.54, so it has no Abbe number.", "Sunlight (AM1.5G) offers 61.0 mA/cm² above the band gap of 0.68 eV, of which a film 500 nm thick on a mirror, with no reflection at its front, absorbs 37.2 by direct transitions. With only the radiative loss of a perfect absorber with that gap, a film's efficiency would be 13.6%. With so indirect a gap a real film also absorbs with a phonon's help, as silicon does, and could be far more efficient.", "The onsets share the error of HSE06's gap. In our tests on 27 semiconductors to which it gave under 1 eV, HSE06 missed the measured gap by 0.2 eV on average.", "The remaining notes are on the crystal's structure and ground state.", "In r²SCAN+rVV10, a gap as narrow as this crystal's is often half the real one, or less."]}, "run_times": {"this_property": ["HSE06 single point with band energies (10 atoms, 48 k-points, bands at 7 k-points): 26 s on 16 vCPUs (AMD EPYC).", "r²SCAN+rVV10 single point with independent-particle optics, 2 runs (10 atoms, 120 k-points): 34 s (1 k-point for the optics, 36 empty bands) and 13 min (71 empty bands) on 4 vCPUs (AMD EPYC).", "Together these used 60 vCPU-minutes."]}}